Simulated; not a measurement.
{"formula": "LaBiCu2O2S2", "space_group": "P4mm", "property": "refractive index and optical absorption", "method": {"name": "r²SCAN by independent particles, moved to HSE06's gap, without excitons, local fields, phonons or spin–orbit coupling", "program": "dft", "known_error": "In our tests on 54 crystals with direct gaps over 1.2 eV, it missed the refractive index measured below the gap by 3% on average, while Abbe numbers were about a quarter too high, and absorption near the edge was often only half the measured."}, "notes": ["If p, d or f levels of Bi form a band edge, spin–orbit coupling mixes them, which can brighten a weak or forbidden transition, though not one that parity forbids, and can shrink the spread between polarisations. r²SCAN misplaces the f levels of La, so the transitions from or to them are unreliable.", "The onsets share the error of HSE06's gap. In our tests on 56 compounds of Tl, Pb or Bi, HSE06 without spin–orbit coupling missed the measured gap by 0.5 eV on average, and was usually too wide.", "The remaining notes are on the crystal's structure and ground state.", "r²SCAN binds monovalent Cu in oxides too weakly against divalent Cu and the metal, by about 0.1 eV for each Cu atom in our test against measurement. So it makes Cu₂O unstable against CuO and Cu, though the real one is stable.", "The ground state's two gaps alone don't show whether spin–orbit coupling has inverted the bands.", "r²SCAN puts Cu's and Ag's filled d levels too high, so such a compound's gap is typically 0.6 to 1.1 eV too narrow, and can close.", "With spin–orbit coupling a gap in r²SCAN is usually too narrow, unless the bands are inverted, so it needn't be nearer the real one than the gap without."], "caution": "Some of these results are doubtful; see the notes after them.", "structure": {"cell": {"a": 3.924, "c": 8.579}, "sites": [["La", "1a", 0, 0, 0], ["Bi", "1b", 0.5, 0.5, 0.2965], ["Cu", "2c", 0.5, 0, 0.6567], ["O", "2c", 0.5, 0, 0.1614], ["S", "1a", 0, 0, 0.5071], ["S", "1b", 0.5, 0.5, 0.8286]], "relaxed_in": "r²SCAN", "starting_structure": "a calculated one from the Open Quantum Materials Database"}, "values": {"refractive_index_at_long_wavelengths": 2.8, "electronic_permittivity": 7.81, "refractive_index_at_589_nm": 3.03, "refractive_index_at_589_nm_by_polarisation": {"across c": 3.01, "along c": 3.05}, "birefringence_at_long_wavelengths": 0.115, "birefringence_at_589_nm": 0.042, "abbe_number": null, "onset_of_direct_absorption_at_1_per_μm_eV": 1.46, "onset_above_band_gap_eV": 0.04, "onset_of_direct_absorption_at_10_per_μm_eV": 2.78, "direct_absorption_at_589_nm_per_μm": 3.6, "efficiency_of_an_ideal_solar_cell_0.5_μm_thick_by_direct_absorption_percent": 30.2}, "ground_state": {"method": "r²SCAN", "program": "dft", "energy_above_hull_meV_per_atom": 2, "magnetic_order": "none"}, "notes_on_the_results": {"notes": ["Every transition is moved up by 0.64 eV, which makes the least direct gap 1.44 eV, as in HSE06. The band gap in HSE06 is 1.42 eV, and without phonons nothing is absorbed between the two.", "The transition across r²SCAN's least direct gap, at Z, is weak: its Kane energy 2|p|²/m is 0.89 eV, as a mean over polarisations (1.3 across c and 0.00 along c). That is summed over the 2 transitions within about 0.03 eV of the lowest. The first transition at that point whose mean Kane energy is 1 eV or more lies 1.05 eV higher.", "Some polarisation reaches 1 per μm at 1.45 eV, and at 1.96 eV all of them do, a spread of 0.52 eV. By axis, it is first reached at 1.45 eV across c and 1.96 eV along c.", "Up to 8 eV, the mean ε₂, smoothed, has peaks of 7.4 at 4.0 eV and 11 at 6.8 eV.", "Light of 589 nm lies above the direct gap, so the index there is the real part of a complex one, which we haven't tested and which can change fast with the wavelength. The mean index rises by 0.2572 from 656 to 486 nm, for an Abbe number of 7.9, which doesn't count, since the crystal absorbs at or near those wavelengths.", "Sunlight (AM1.5G) offers 32.1 mA/cm² above the band gap of 1.42 eV, of which a film 500 nm thick on a mirror, with no reflection at its front, absorbs 29.3. With only the radiative loss of a perfect absorber with that gap, a film's efficiency would be 30.2%.", "Spin–orbit coupling, which is left out, narrows the least direct gap by 0.26 eV, and may move the onsets by as much. The absorption at 589 nm could then be much stronger."]}, "run_times": {"this_property": ["HSE06 single point (8 atoms, 128 k-points): 16 s on 16 vCPUs (AMD EPYC).", "r²SCAN single point with independent-particle optics, 2 runs (8 atoms, 256 k-points): 22 s (1 k-point for the optics, 24 empty bands) and 4.0 min (40 empty bands) on 4 vCPUs (AMD EPYC).", "Together these used 22 vCPU-minutes."]}}